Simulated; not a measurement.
{"formula": "BaSrNF", "space_group": "R3m", "property": "spin–orbit splittings at the band edges", "method": {"name": "r²SCAN with spin–orbit coupling", "program": "dft", "known_error": "In our tests on 11 semiconductors with no atom heavier than tellurium, r²SCAN's split-off energies were typically 5% under the measured ones (in Carrier and Wei, arXiv:cond-mat/0403409), while its gaps are usually too narrow, and its spin splittings have had only one test against measurement (Sakano et al., arXiv:1205.3005)."}, "notes": ["The bands, and so the gap, were made self-consistent with spin–orbit coupling, with no atom moved.", "Coordinates of k are in the reciprocal axes of the conventional cell.", "The remaining notes are on the crystal's structure and ground state.", "The gap in r²SCAN is typically 20 to 30% too narrow, by our tests."], "structure": {"cell": {"a": 3.795, "c": 19.904}, "sites": [["Ba", "3a", 0, 0, 0], ["Sr", "3a", 0, 0, 0.1864], ["N", "3a", 0, 0, 0.5921], ["F", "3a", 0, 0, 0.776]], "relaxed_in": "r²SCAN", "starting_structure": "a calculated one from the Alexandria database"}, "values": {"r²SCAN_gap_without_the_coupling_eV": 2.24, "r²SCAN_gap_with_the_coupling_eV": 2.21, "valence_top_at": "near k = (0.43, 0.14, 0.5)", "conduction_bottom_at": "Γ", "valence_spin_splitting_meV": 76, "conduction_spin_splitting_meV": 0, "conduction_spin_splitting_coefficient_α_eV_Å": 0.14}, "ground_state": {"method": "r²SCAN", "program": "dft", "energy_above_hull_meV_per_atom": 16, "magnetic_order": "none"}, "notes_on_the_results": {"notes": ["Without the coupling, neither edge is a threefold level that lies clear of the other bands, so no split-off energy is given.", "Spins at the valence edge: the band's two branches lie 76 meV apart. The edge is a valley away from the k-points at which time reversal makes them meet, so it has no linear coefficient. Of such points the band comes nearest to the edge at the zone-boundary point k = (0, 0.5, 1), 16 meV lower, near which its branches part by 2αk, with α of 0.18 eV Å along [1 0 0] and next to nothing across it.", "Spins at the conduction edge: the band's two branches lie within 1 meV of each other. Near Γ they part by 2αk, with a linear coefficient α of 0.14 eV Å across [0 0 1] and next to nothing along it. The spins circle round the point at right angles to k, in Rashba's pattern. Their component along any one axis makes up at most 50% of their squared length, with each direction of k weighted by its splitting squared. Rashba's pattern makes up 100% of the spins' squared length, with the same weights."]}, "run_times": {"this_property": ["r²SCAN+SOC single point with band energies (4 atoms, 108 k-points, with a search for the band edges over many further k-points): 20 s on 4 vCPUs (AMD EPYC)."]}}